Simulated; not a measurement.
{"formula": "Sr6CaZr(BO3)6", "space_group": "R-3", "property": "band gap", "method": {"name": "HSE06, without phonons or spin–orbit coupling, but for the values that name the coupling", "program": "dft"}, "notes": ["HSE06's band edges were sought on its k-mesh, at points where the ground state's bands lie at or near their edges, and where its own levels pointed to a narrower gap. So a place that symmetry doesn't fix is usually taken from those bands, and is only rough.", "Coordinates of k are in the reciprocal axes of the conventional cell."], "structure": {"cell": {"a": 12.3, "c": 9.351}, "sites": [["Sr", "18f", 0.0365, 0.4663, 0.3135], ["Ca", "3a", 0, 0, 0], ["Zr", "3b", 0, 0, 0.5], ["B", "18f", 0.0597, 0.1968, 0.2371], ["O", "18f", 0.0058, 0.2639, 0.1908], ["O", "18f", 0.0355, 0.8673, 0.153], ["O", "18f", 0.045, 0.16, 0.3818]], "relaxed_in": "r²SCAN", "starting_structure": "a calculated one from the Materials Cloud three-dimensional crystals database, as copied in the data set Massive Atomic Diversity"}, "values": {"band_gap_eV": 6.09, "gap_type": "indirect", "valence_top_at": "near k = (0.67, −0.56, 0.17)", "conduction_bottom_at": "Γ", "least_direct_gap_eV": 6.12, "least_direct_gap_at": "Γ", "band_gap_with_spin_orbit_eV": 6.07}, "ground_state": {"method": "r²SCAN", "program": "dft", "energy_above_hull_meV_per_atom": 0, "band_gap_eV": 4.87, "magnetic_order": "none"}, "notes_on_the_results": {"notes": ["The gap with spin–orbit coupling is HSE06's, less the 0.02 eV that the coupling takes from the gap in r²SCAN on this structure."], "on_the_method": {"known_error": "In our tests on 19 crystals other than halides to which it gave over 6 eV, HSE06 missed the measured gap, mostly an edge of absorption, by 0.65 eV on average, and was usually too narrow."}}, "run_times": {"this_property": ["HSE06 single point with band energies (32 atoms, 3×3×3 k-mesh, bands at 1 k-point): 54 s on 16 vCPUs (AMD EPYC).", "r²SCAN+SOC single point with band energies (32 atoms, 3×3×3 k-mesh, with a search for the band edges): 15 min on 16 vCPUs (Intel Xeon).", "Together these used 4.2 vCPU-hours.", "Of these, the runs added for a study of the band edges with spin–orbit coupling used 3.9 vCPU-hours."]}}